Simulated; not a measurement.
{"formula": "Mn2NiSi", "space_group": "I-4m2", "property": "electric field gradients and quadrupole couplings", "method": {"name": "r²SCAN", "program": "our DFT code", "known_error": "In our tests on 74 crystals, none a known magnet or with a U, 83 quadrupole couplings lay typically 10% from the measured ones, but small ones can be far off, and in four salts with nearly degenerate d orbitals Fe's Mössbauer splittings were mostly 1.6 to 3 times too large."}, "notes": ["The gradients are for atoms at rest. Vzz is the tensor's principal value of largest size. A coupling is the size of eQVzz/h, for the isotope's tabulated quadrupole moment Q (Stone, IAEA, INDC(NDS)-0833, 2021). A site's number counts its element's sites in the structure's order.", "The gradient at Ni is less sure than the known error says. In our repeats of gradients over 0.3 × 10²¹ V/m² that passed our other checks, our DFT code's and VASP's sizes differed by over a quarter at 17 of 48 sites of Ni and 12 of 44 of Ir, against 4% of all others.", "The gradients are those of the magnetic state, whose order, uneven filling of the orbitals or slight distortion can give a site a gradient or an asymmetry that the structure's symmetry forbids. Where it makes a site's atoms differ, the largest is given. An NQR line leaves out the hyperfine field of that order, which would split it.", "The remaining notes are on the crystal's structure and ground state.", "r²SCAN can give a metal moments that are too large, or that the real one lacks, and can choose the wrong order.", "r²SCAN's large moments on Mn made several metals' volumes over 5% too large in our tests."], "caution": "Some of these results are doubtful; see the notes after them.", "values": {"sites": {"Mn1": {"Vzz_1e21_V_per_m2": 1.54, "asymmetry": 0.0, "Vzz_axis": "along c", "isotope": "55Mn", "quadrupole_coupling_size_MHz": 12.3, "highest_NQR_line_MHz": 3.7}, "Mn2": {"Vzz_1e21_V_per_m2": 1.19, "asymmetry": 0.0, "Vzz_axis": "along c", "isotope": "55Mn", "quadrupole_coupling_size_MHz": 9.53, "highest_NQR_line_MHz": 2.86}, "Ni": {"Vzz_1e21_V_per_m2": 1.49, "asymmetry": 0.0, "isotope": "61Ni", "quadrupole_coupling_size_MHz": 5.86, "highest_NQR_line_MHz": 2.93}, "Si": {"Vzz_1e21_V_per_m2": 0.92, "asymmetry": 0.0}}}, "structure": {"cell": {"a": 3.805, "c": 6.662}, "sites": [["Mn", "2a", 0, 0, 0], ["Mn", "2c", 0, 0.5, 0.25], ["Ni", "2b", 0, 0, 0.5], ["Si", "2d", 0, 0.5, 0.75]], "relaxed_in": "r²SCAN", "starting_structure": "a calculated one from the Alexandria database"}, "ground_state": {"method": "r²SCAN", "program": "our DFT code", "energy_above_hull_meV_per_atom": 117, "magnetic_order": "ferrimagnetic"}, "notes_on_the_results": {"notes": ["By Löwdin's projections, Mn1's d orbitals hold 5.81 electrons, and dxy + dx²−y² − (dxz + dyz)/2 − dz² is −0.01, with z along the axis of Vzz; Mn2's d orbitals hold 5.67 electrons, and dxy + dx²−y² − (dxz + dyz)/2 − dz² is +0.04, with z along the axis of Vzz. These counts move charge from anions to cations, so they compare only between sites with like neighbours, and to about 0.03 electron. A positive imbalance makes Vzz more positive, but uneven p orbitals, which aren't counted, often outweigh it.", "At Ni and Si, a coarser mesh of k-points may change the gradient by up to a quarter, or by 0.04 × 10²¹ V/m² where it is small."]}, "run_times": {"this_property": ["Our DFT code, r²SCAN single point with electric field gradients, 2 runs (4 atoms, spin-polarised): 36 s (8,192 k-points) and 76 s (21,296 k-points) on 16 vCPUs (AMD EPYC).", "Our DFT code, r²SCAN single point (4 atoms, 4,608 k-points, spin-polarised): 1.9 min on 4 vCPUs (Intel Xeon).", "Together these used 37 vCPU-minutes."]}}